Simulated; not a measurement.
{"formula": "GeN2", "space_group": "Pa-3", "property": "large polarons", "method": {"name": "r²SCAN, by Fröhlich's model and Feynman's solution of it, from the band masses, the Born charges and the vibrations at Γ", "program": "dft", "known_error": "In our tests on six simple semiconductors and halides, the electrons' coupling lay within 20% of the value that follows from measurements in five (listed by Devreese, arXiv:cond-mat/0004497) and was half of it in CuCl (whose measured phonon we took from memory), and holes, edges of d or f bands and compounds of Pb, Bi or Po weren't tested."}, "notes": ["Masses are in electron masses, at the polar phonons' energy from each band edge, and α is the Fröhlich coupling. The model leaves out short-range forces, which can trap a carrier whatever its α.", "Here k is in the reciprocal vectors of the cell that is given.", "The remaining notes are on the crystal's structure and ground state.", "The gap in r²SCAN is typically 20 to 30% too narrow, by our tests."], "structure": {"cell": {"a": 4.678}, "sites": [["Ge", "4a", 0, 0, 0], ["N", "8c", 0.4103, 0.4103, 0.4103]], "relaxed_in": "r²SCAN", "starting_structure": "a calculated one from the Open Quantum Materials Database"}, "values": {"electron_frohlich_coupling": 0.773, "electron_polaron_binding_meV": 64, "electron_polaron_mass_m_e": 0.61, "hole_frohlich_coupling": 0.926, "hole_polaron_binding_meV": 77, "hole_polaron_mass_m_e": 0.71, "mean_longitudinal_polar_phonon_meV": 82}, "ground_state": {"method": "r²SCAN", "program": "dft", "energy_above_hull_meV_per_atom": 325, "magnetic_order": "none"}, "notes_on_the_results": {"notes": ["ε∞ is 6.70 and ε₀ is 14.8, and 1/ε∞ − 1/ε₀, as a mean over directions, is 0.0815. The longitudinal polar modes that screen most lie at about 82 meV.", "Electrons, at a point near k = (0.25, 0.25, 0.25): the conductivity mass is 0.53, and α uses ⟨√m⟩² = 0.54. Summed over the polar modes, α is 0.77, and with a mean phonon of 82 meV the length √(ħ/2mω) is 9.3 Å. The polaron is bound by 64.0 meV, and its mass is 0.61.", "Holes, at Γ: the conductivity mass is 0.59, and α uses ⟨√m⟩² = 0.78, over 2 bands. Summed over the polar modes, α is 0.93, and with a mean phonon of 82 meV the length √(ħ/2mω) is 7.7 Å. The polaron is bound by 76.9 meV, and its mass is 0.71. With the band's anisotropy, the coupling is taken to add to the polaron's mass as α = 1.06 would in a round band. By direction and band, the masses run from about 0.25 to 8.0 or more, so one mass stands for them only roughly."]}, "run_times": {"this_property": ["r²SCAN DFPT Γ-point phonons, permittivity and Born charges with their ground state (12 atoms, 5×5×5 k-mesh, 6×6×6 k-mesh for the field's response in a reduced basis): 31 s on 16 vCPUs (AMD EPYC).", "r²SCAN single point with band energies, 2 runs (12 atoms, 5×5×5 k-mesh): 4 s (bands at 56 k-points) and 6 s (bands at 133 k-points) on 4 vCPUs (AMD EPYC).", "Together these used 8.9 vCPU-minutes."]}}